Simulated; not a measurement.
{"formula": "InAl2P3", "space_group": "Cc", "property": "elastic stiffness", "method": {"name": "r²SCAN, from the stresses under strains of about 1% with the atoms relaxed, at 0 K", "program": "dft", "known_error": "In our tests of r²SCAN on semiconductors and insulators without moments, the bulk modulus was typically 6% from the measured one (167 crystals), and the shear modulus 4%, mostly too high (57)."}, "notes": ["The constants are the independent ones, in Voigt's notation, with x along a and y in the plane of a and b.", "The first three moduli are a polycrystal's, as Hill's means of Reuss's and Voigt's bounds, and they give the sound speeds and the Debye temperature. The hydrostatic bulk modulus is a single crystal's, in the limit of zero pressure. The minimum conductivity is Cahill's estimate of what vibrations alone would carry in the same solid fully disordered, at high temperature, and isn't the crystal's.", "An elastically stable crystal can still have unstable vibrations.", "The remaining notes are on the crystal's structure and ground state.", "The gap in r²SCAN is typically 20 to 30% too narrow, by our tests."], "values": {"bulk_modulus_GPa": 82.7, "shear_modulus_GPa": 45.2, "young_modulus_GPa": 115, "poisson_ratio": 0.27, "elastically_stable": true, "elastic_constants_GPa": {"C11": 152, "C12": 52.9, "C13": 43.2, "C22": 152, "C23": 43.3, "C33": 161, "C44": 40.1, "C55": 39.7, "C66": 49.6, "C15": 13.5, "C25": -13.5, "C35": 0.1, "C46": -13.6}, "density_g_per_cm3": 3.28, "hydrostatic_bulk_modulus_GPa": 82.7, "bulk_modulus_bounds_GPa": [82.7, 82.7], "shear_modulus_bounds_GPa": [42.9, 47.6], "universal_anisotropy_index": 0.55, "bulk_over_shear_modulus": 1.83, "young_moduli_along_x_y_z_GPa": [120, 121, 143], "linear_compressibilities_along_x_y_z_per_TPa": [4.04, 4.01, 4.05], "longitudinal_sound_speed_km_per_s": 6.61, "transverse_sound_speed_km_per_s": 3.72, "mean_sound_speed_km_per_s": 4.13, "debye_temperature_K": 439, "minimum_lattice_thermal_conductivity_W_per_m_K": 0.99}, "structure": {"cell": {"a": 6.87, "b": 11.917, "c": 6.865, "beta": 109.34}, "sites": [["In", "4a", 0, 0.0863, 0], ["Al", "4a", 0.0002, 0.4172, 1], ["Al", "4a", 0.0006, 0.2535, 0.5005], ["P", "4a", 0.1067, 0.4179, 0.3673], ["P", "4a", 0.1331, 0.2609, 0.869], ["P", "4a", 0.137, 0.093, 0.3906]], "relaxed_in": "r²SCAN", "starting_structure": "a calculated one from the Alexandria database"}, "ground_state": {"method": "r²SCAN", "program": "dft", "energy_above_hull_meV_per_atom": 3, "magnetic_order": "none"}, "run_times": {"this_property": ["r²SCAN relaxation in a fixed cell for the elastic constants, 8 runs (12 atoms, 80 k-points, 4 steps): 11 to 27 s each on 16 vCPUs, summing to 2.5 min."]}}